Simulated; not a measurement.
{"formula": "SrLaAgTe3", "space_group": "C2/m", "property": "electric field gradients and quadrupole couplings", "method": {"name": "r²SCAN+rVV10", "program": "dft", "known_error": "In our tests on 74 crystals, 83 quadrupole couplings of various elements lay typically 10% from the measured ones, and within 25% four times in five, though small ones can be far off."}, "notes": ["The gradients are for atoms at rest. Vzz is the tensor's principal value of largest size. A coupling is the size of eQVzz/h, for the isotope's tabulated quadrupole moment Q (Stone, IAEA, INDC(NDS)-0833, 2021). A site's number counts its element's sites in the structure's order.", "Spin–orbit coupling is left out, which can move the gradients at and beside Te. In our tests it moved some heavy elements' by next to nothing, and Bi's in Bi₂Se₃ by over half.", "The remaining notes are on the crystal's structure and ground state.", "r²SCAN+rVV10 puts Cu's and Ag's filled d levels too high, so such a compound's gap is typically 0.6 to 1.1 eV too narrow, and can close.", "With spin–orbit coupling a gap in r²SCAN+rVV10 is usually too narrow, so it needn't be nearer the real one than the gap without."], "structure": {"cell": {"a": 20.194, "b": 4.503, "c": 9.071, "beta": 103.37}, "sites": [["Ag", "4i", 0.0376, 0, 0.711], ["Sr", "4i", 0.3757, 0, 0.9316], ["La", "4i", 0.3363, 0, 0.4093], ["Te", "2a", 0, 0, 0], ["Te", "2d", 0, 0.5, 0.5], ["Te", "4i", 0.1716, 0, 0.3461], ["Te", "4i", 0.1802, 0, 0.8455]], "relaxed_in": "r²SCAN+rVV10", "starting_structure": "a calculated one from the Open Quantum Materials Database"}, "values": {"sites": {"Ag": {"Vzz_1e21_V_per_m2": 2.8, "asymmetry": 0.64}, "Sr": {"Vzz_1e21_V_per_m2": -3.26, "asymmetry": 0.16, "isotope": "87Sr", "quadrupole_coupling_size_MHz": 24.1, "highest_NQR_line_MHz": 4.0}, "La": {"Vzz_1e21_V_per_m2": 1.67, "asymmetry": 0.16, "Vzz_axis": "at 67° to its shortest bond (to Te)", "isotope": "139La", "quadrupole_coupling_size_MHz": 8.29, "highest_NQR_line_MHz": 1.77}, "Te1": {"Vzz_1e21_V_per_m2": 25.6, "asymmetry": 0.17}, "Te2": {"Vzz_1e21_V_per_m2": -23.3, "asymmetry": 0.11}, "Te3": {"Vzz_1e21_V_per_m2": -2.36, "asymmetry": 0.13}, "Te4": {"Vzz_1e21_V_per_m2": 17.5, "asymmetry": 0.12}}}, "ground_state": {"method": "r²SCAN+rVV10", "program": "dft", "energy_above_hull_meV_per_atom": 62, "magnetic_order": "none"}, "run_times": {"this_property": ["r²SCAN+rVV10 single point with electric field gradients (12 atoms, 96 k-points): 22 s on 16 vCPUs (Intel Xeon)."]}}